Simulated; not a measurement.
{"formula": "Ba2PdAg3", "space_group": "Fmmm", "property": "Bader charges", "method": {"name": "r²SCAN, with Bader's analysis of the density", "program": "our DFT code", "known_error": "In our tests on over 100 crystals, our DFT code's and VASP's mean charges of an element differed by 0.01 e in the median, and by about 0.3 e at most, in perchlorates, where our DFT code's match a calculation with all the electrons."}, "notes": ["A Bader charge is not an oxidation state: in a salt it's usually smaller, and in an alloy it also counts how the atoms share the space.", "Our own script averages the atoms' charges, and gives any maximum of the density on a bond between two like atoms of a non-metal or metalloid to those atoms.", "Electrons between the atoms, as in an electride, count as an atom's unless the density has a maximum there."], "values": {"mean_charges_e": {"Ba": 1.29, "Pd": -0.89, "Ag": -0.56}, "mean_basin_volumes_Å3": {"Ba": 28.2, "Pd": 29.9, "Ag": 28.6}}, "structure": {"cell": {"a": 8.77, "b": 9.558, "c": 16.444}, "sites": [["Ba", "8f", 0.25, 0.25, 0.25], ["Ba", "8g", 0.2454, 0, 0], ["Pd", "8i", 0, 0, 0.1649], ["Ag", "8i", 0, 0, 0.331], ["Ag", "16m", 0, 0.2491, 0.0842]], "relaxed_in": "r²SCAN", "starting_structure": "a calculated one from the Alexandria database"}, "ground_state": {"method": "r²SCAN", "program": "our DFT code", "energy_above_hull_meV_per_atom": 24, "magnetic_order": "none"}, "run_times": {"this_property": ["Our DFT code, r²SCAN single point with Bader charges (12 atoms, 252 k-points): 17 s on 16 vCPUs (AMD EPYC)."]}}